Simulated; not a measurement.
{"formula": "Sc4Os7Ge6", "space_group": "Im-3m", "property": "a calculation that gave no result", "of": {"calculation": "magnetocrystalline anisotropy", "settings": {"functional": "r2SCAN", "self-consistent": false}}, "method": {"name": "magnetocrystalline anisotropy, for the crystal as relaxed in r²SCAN", "program": "dft"}, "caution": "The crystal's structure or ground state is in some doubt; see the notes after the results.", "structure": {"cell": {"a": 8.132}, "sites": [["Sc", "8c", 0.25, 0.25, 0.25], ["Os", "2a", 0, 0, 0], ["Os", "12d", 0.25, 0, 0.5], ["Ge", "12e", 0.3063, 0, 0]], "relaxed_in": "r²SCAN", "starting_structure": "a calculated one from the Materials Project"}, "ground_state": {"method": "r²SCAN", "program": "dft", "energy_above_hull_meV_per_atom": 29, "magnetic_order": "ferromagnetic", "kind_of_order_is_decided_in_this_method": false}, "notes_on_the_results": {"notes": ["No orbital moments are given, since the spins' response to spin–orbit coupling could not be solved. By its cubic symmetry the crystal has no anisotropy of second order.", "The remaining notes are on the crystal's structure and ground state.", "The magnetic order is undecided, since the lowest states are too close to rank with confidence. DFT often gives a metal weak moments that the real one lacks, so this one's may not be real.", "The moments vanish in a run with spin–orbit coupling, so the magnetic order that is given may exist only without it."]}, "run_times": {"this_calculation": ["r²SCAN single point with force-theorem magnetic anisotropy, stopped by an error (17 atoms, 6×6×6 k-mesh, spin-polarised): 33 s on 16 vCPUs (AMD EPYC)."]}}